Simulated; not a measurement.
{"formula": "Pd14CuSn", "space_group": "Amm2", "property": "magnetic ground state among collinear orders", "method": {"name": "r²SCAN", "program": "dft", "known_error": "On metals with no moment on V to Ni or in an f shell in our tests, it told rightly whether a magnet has a net moment or is an antiferromagnet in 4 of 7, gave moments to 7 of 18 that have no magnetic order, and made weak magnets' moments several times too large. Its competing phases and elements may have used any of our builds. Put on one zero, their energies agreed within 0.13 meV per atom in nine of ten, but about one magnetic run in fifty ended in another state."}, "notes": ["The moments are spins alone, and a site's is that within a sphere whose radius is about 0.4 of its atom's shortest bond.", "A label such as Pd1 counts that element's sites, in the structure's order.", "The values with spin–orbit coupling rest on a further run, with no atom moved and the spins started along c. All the others leave it out."], "caution": "Some of these results are doubtful; see the notes after them.", "values": {"magnetic_order": "ferromagnetic", "kind_of_order_is_decided_in_this_method": false, "net_moment_μB_per_formula_unit": 2.81, "magnetisation_T": 0.14, "site_moments_μB": {"Pd1": 0.33, "Pd2": 0.25, "Pd3": 0.2, "Pd4": 0.24, "Pd5": 0.34, "Pd6": 0.11, "Pd7": 0.16}, "spin_polarisation_at_fermi_level_percent": -51, "with_spin_orbit": {"sizes_of_spin_moments_μB": {"Pd": {"from": 0.08, "to": 0.27}}, "net_spin_moment_μB_per_formula_unit": 2.1}, "without_it_on_the_same_k_points": {"sizes_of_spin_moments_μB": {"Pd": {"from": 0.09, "to": 0.31}}, "net_spin_moment_μB_per_formula_unit": 2.51}, "list_of_orders": [{"order": "parallel spins", "energy_meV_per_magnetic_atom": 0}, {"order": "another order (0.3 μB on only 1/3 of the Pd)", "energy_meV_per_magnetic_atom": 2.0}, {"order": "no moments", "energy_meV_per_magnetic_atom": 6.6}]}, "structure": {"cell": {"a": 9.058, "b": 5.582, "c": 9.516}, "sites": [["Pd", "2a", 0, 0, 0.0005], ["Pd", "2a", 0, 0, 0.5], ["Pd", "4c", 0.2481, 0, 0.6698], ["Pd", "4c", 0.251, 0, 0.171], ["Pd", "4d", 0, 0.249, 0.2509], ["Pd", "4e", 0.5, 0.2501, 0.5942], ["Pd", "8f", 0.2552, 0.2477, 0.4192], ["Cu", "2b", 0.5, 0, 0.3411], ["Sn", "2b", 0.5, 0, 0.8419]], "relaxed_in": "r²SCAN", "starting_structure": "a calculated one from the Alexandria database"}, "ground_state": {"method": "r²SCAN", "program": "dft", "energy_above_hull_meV_per_atom": 32}, "notes_on_the_results": {"notes": ["By their coarse meshes of k-points, the list's energies can be several meV off.", "The polarisation is averaged over about 0.1 eV, and is negative since it favours the minority spin.", "The magnetic order is undecided, since the lowest states are too close to rank with confidence. One of them has opposed spins and no net moment, and the values are for another. DFT often gives a metal weak moments that the real one lacks, so this one's may not be real.", "This is the lowest state found from 50 collinear starts. The list's distances and energies, per magnetic atom, are from rougher runs with fewer k-points, on the structure relaxed from parallel spins. The atoms that count as magnetic here are 4/7 of the Pd."]}}